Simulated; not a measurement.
{"formula": "Pu3ICl7", "space_group": "P3m1", "property": "orbital make-up of the electronic states", "method": {"name": "r²SCAN+rVV10, with Löwdin's projections of the states", "program": "our DFT code", "known_error": "In our tests on 61 crystals, our DFT code and VASP agreed within 0.05 eV on a centre and 1 point on a share nine times in ten, but another choice of orbitals often changes a share by 10 to 60% of itself, and typically moves a centre by 0.1 eV, or by 0.3 for an early metal's d and 0.7 for a metal's p."}, "notes": ["Our DFT code projects the states on free atoms' orbitals, made orthogonal by Löwdin's method, and our own script averages over energy, so counts and shares are approximate.", "A shell's centre is the mean energy of the middle 80% of its filled states, over all its element's atoms, and its marks are the means around their 10% and 90% points. Its count includes its share of the bonds, so a formally empty shell has one too.", "Energies are from the Fermi level, and states are counted down to −12 eV, or −17 for Pu 6d, I 5p and Cl 3p. A shell may have gaps between its marks, so its centre is a mean and needn't be a level. Weight in a distant band can pull a mark far out, and the centre too.", "In reality the 5f states of Pu are much changed by spin–orbit coupling and by correlation, which are left out, so their figures are only a rough guide.", "Densities of states are of both spins, and are converged to about 5%, except beside narrow peaks and in dips. Those at the Fermi level are averaged over about 0.1 eV, so beside a steep edge they take in its tail.", "The rest of the states lies in shells that aren't named, such as most elements' outer s, or in no orbital, as between the atoms. Most metals' empty p shells aren't projected on, so their neighbours' counts and shares take in part of that weight.", "The d shell of Pu is wide enough to take in part of the neighbours' states, so its weight in the filled states and at the Fermi level can be too high.", "These states are calculated without spin–orbit coupling, which would split I 5p.", "The remaining notes are on the crystal's structure and ground state.", "A partly filled 5f shell has several states in r²SCAN, and a calculation can end in one that is up to 0.1 eV per atom above the lowest, with another gap and another ranking of the magnetic orders. In our tests, r²SCAN's volumes for metals with moments on plutonium ran from 6% too small to 10% too large. In our tests, r²SCAN put plutonium's dihalides, Pu₂Cl₅ and Pu₂Br₅ 50 to 150 meV per atom below mixtures of the metal and the trihalide. That is doubtful, since a study of the phase diagram of Pu and PuCl₃ found no lower chloride (Los Alamos report LADC-5728).", "The ground state's moments on plutonium are the spins alone, without the orbital moments that spin–orbit coupling brings. The real moments on plutonium, and their order, may be quite different, and in many such metals they vanish.", "Without a U, r²SCAN+rVV10 can turn an insulating oxide or halide with moments into a metal.", "r²SCAN+rVV10 can give a metal moments that are too large, or that the real one lacks, and can choose the wrong order."], "caution": "The crystal's structure or ground state is in some doubt; see the notes after the results.", "structure": {"cell": {"a": 8.501, "c": 6.203}, "sites": [["Pu", "3d", 0.1697, 0.8303, 0], ["I", "1a", 0, 0, 0.3151], ["Cl", "1b", "1/3", "2/3", 0.7573], ["Cl", "3d", 0.4837, 0.5163, 0.2364], ["Cl", "3d", 0.8423, 0.1577, 0.7886]], "relaxed_in": "r²SCAN+rVV10", "starting_structure": "a calculated one from the Alexandria database"}, "values": {"filled_shells": {"Pu 6d": {"electrons_per_atom": 1.5, "centre_eV": null, "lower_mark_eV": null, "upper_mark_eV": -4.1}, "Pu 5f": {"electrons_per_atom": 5.5, "centre_eV": -1.1, "lower_mark_eV": -2.4, "upper_mark_eV": -0.5}, "I 5p": {"electrons_per_atom": 5.1, "centre_eV": -4.07, "lower_mark_eV": -5.2, "upper_mark_eV": -3.6}, "Cl 3p": {"electrons_per_atom": 5.3, "centre_eV": -4.84, "lower_mark_eV": -5.9, "upper_mark_eV": -3.9}}, "states_at_the_fermi_level_per_eV_per_atom": 0.72, "mean_states_per_eV_per_atom_in_ranges_from_the_fermi_level": {"−1.5 to 0 eV": 0.87, "−0.3 to 0 eV": 0.34, "0 to 0.3 eV": 0.59, "0 to 1.5 eV": 0.37}, "shares_at_the_fermi_level_percent": {"Pu 5f": 94, "Cl 3p": 3, "Pu 6d": 2, "I 5p": 1, "the rest": 1}, "states_at_the_fermi_level_per_eV_per_atom_of_its_element": {"Pu 6d": 0.043, "Pu 5f": 2.48, "I 5p": 0.057, "Cl 3p": 0.032}}, "ground_state": {"method": "r²SCAN+rVV10", "program": "our DFT code", "energy_above_hull_meV_per_atom": 127, "magnetic_order": "ferromagnetic", "kind_of_order_is_decided_in_this_method": false}, "notes_on_the_results": {"notes": ["Part of Pu 6d lies far down, among the s bands, which pull its lower mark down to −16.6 eV, and can pull its centre too, which comes out at −6.64 eV, so neither is given as a value.", "Within 1.5 eV of the Fermi level the density of states, per eV and atom and averaged over about 0.1 eV, is highest (2.35) at −0.75 eV. It stays above half of that from −0.88 to −0.63 eV. Unaveraged, it is under 0.002, as in a gap or a very light band, from about +0.56 to +1.06 eV.", "The remaining notes are on the crystal's structure and ground state.", "The magnetic order is undecided, since an order that lay near or below parallel spins in rougher runs has no final run on this structure.", "A distortion to a lower symmetry strains the crystal by up to 2.0% and shifts atoms by up to 0.05 Å, which is averaged out in the structure that is given.", "The ground state's Fermi level lies about 0.1 eV above a gap of about 0.5 eV, with 1 electron between them for every 11 atoms. DFT can miss strong correlation in the 5f bands of plutonium, so the real states at the Fermi level may be quite different."]}, "run_times": {"this_property": ["Our DFT code, r²SCAN+rVV10 single point with density of states, with its SCF unconverged (22 atoms, 72 k-points, 440-point k-mesh for the density of states, spin-polarised): 16 min on 16 vCPUs (Intel Xeon).", "Our DFT code, r²SCAN+rVV10 single point with density of states (22 atoms, 72 k-points, 440-point k-mesh for the density of states, spin-polarised): 41 min on 32 vCPUs (Intel Xeon).", "Together these used 26 vCPU-hours."]}}